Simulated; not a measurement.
{"series": "Crystals in P6_3/mcm with 6 Sn and 4+6 X in the primitive cell: Hall coefficients", "what_changes": "the element X, and at times its site or the structure's type", "about": "These values are gathered from the members' own records, and the series may have further members that aren't given here. A pair of members is compared in the methods that have both. The methods disagree on it if two put it in opposite orders, each by more than any stated margin, and it's otherwise too close to tell if one is within that margin. Signs are counted likewise. A percentage is null where the mean size is within the margin. Agreement between methods doesn't show that they're right.", "quantities": [{"quantity": "the mean weak-field Hall coefficient at 295 K, for equal mean free paths, in 1e-10 m³/C", "methods_and_checks": ["Plane-wave PAW DFT, on perfect crystals at zero pressure, some of which may really be disordered, or stable only at another pressure or temperature. The main method is r²SCAN. Every method takes the main one's 0 K lattice. The transport is semiclassical, and the scattering isn't calculated: all states are assumed to have equal paths. The mean is a third of the Hall tensor's trace, and is negative for electrons. Our Hall coefficients missed their lab check, which was fixed beforehand for equal paths. In 15 nonmagnetic compounds at room temperature, two of them silicides and none an aluminide, the main method's differed from the measured ones by a median 59%, with one sign wrong, and 5 of 14 elements' signs were wrong too. For equal times the compounds' differed by 57%, with no sign wrong. With the phonons' own scattering they differed by 39%, with no sign wrong, in the 14 that gave a value. Most of the measurements are of films or were read off figures, and three doubtful ones were left out. Other studies of three of our worst misses, which we looked for only afterwards, differ from those used by up to tenfold and lie nearer to ours, so these figures may overstate our errors up to twofold."], "members": [{"member": "Sc5Sn3 (P6_3/mcm)", "note": "In HSE06 the program warned of a possible lower state, with a gap or unpaired spins, though true metals can get that warning too. None was searched for. For a field along at least one axis, the Hall coefficient's sign depends on the scattering.", "r²SCAN": -5.07, "PBEsol": -6.17, "LAK": -5.41, "HSE06": -4.13, "r²SCAN with spin–orbit coupling": -5.38}, {"member": "Zr5Sn3 (P6_3/mcm)", "note": "In HSE06 the program warned of a possible lower state, with a gap or unpaired spins, though true metals can get that warning too. None was searched for. For a field along at least one axis, the Hall coefficient's sign depends on the scattering.", "r²SCAN": 2.58, "PBEsol": 1.62, "LAK": 2.87, "HSE06": 6.35, "r²SCAN with spin–orbit coupling": 2.88}, {"member": "Lu5Sn3 (P6_3/mcm)", "note": "In HSE06 the program warned of a possible lower state, with a gap or unpaired spins, though true metals can get that warning too. None was searched for. At 0 K, finer settings move r²SCAN's Hall tensor for equal paths by over 5% of its largest component. In LAK and r²SCAN with spin–orbit coupling the Hall tensor's terms change sharply with energy, which our row of energies may not resolve, so at 295 K it may be 10% off or more. ", "r²SCAN": -7.41, "PBEsol": -9.38, "LAK": -7.83, "HSE06": -7.73, "r²SCAN with spin–orbit coupling": -9.06}, {"member": "Hf5Sn3 (P6_3/mcm)", "note": "In HSE06 the program warned of a possible lower state, with a gap or unpaired spins, though true metals can get that warning too. None was searched for. In r²SCAN its bands' parts of the mean Hall coefficient for equal paths nearly cancel, so unequal scattering could change even its sign.", "r²SCAN": 1.14, "PBEsol": 0.028, "LAK": 0.011, "HSE06": 4.46, "r²SCAN with spin–orbit coupling": 2.36}], "agreement": {"margin": 0.05, "all methods": {"on_each_member's_sign": {"agree": 3, "disagree": 0, "too_close_to_tell": 1}, "on_each_pair's_order": {"agree": 6, "disagree": 0}}, "PBEsol against r²SCAN": {"on_each_member's_sign": {"agree": 3, "disagree": 0, "too_close_to_tell": 1}, "on_each_pair's_order": {"agree": 6, "disagree": 0}, "mean_difference": -1.29, "mean_absolute_difference_as_percent_of_the_mean_size": 31.7, "mean_absolute_difference_in_changes_between_members_as_percent_of_their_mean_size": 8.4}, "LAK against r²SCAN": {"on_each_member's_sign": {"agree": 3, "disagree": 0, "too_close_to_tell": 1}, "on_each_pair's_order": {"agree": 6, "disagree": 0}, "mean_difference": -0.4, "mean_absolute_difference_as_percent_of_the_mean_size": 13.5, "mean_absolute_difference_in_changes_between_members_as_percent_of_their_mean_size": 12.0}, "HSE06 against r²SCAN": {"on_each_member's_sign": {"agree": 4, "disagree": 0}, "on_each_pair's_order": {"agree": 6, "disagree": 0}, "mean_difference": 1.93, "mean_absolute_difference_as_percent_of_the_mean_size": 51.5, "mean_absolute_difference_in_changes_between_members_as_percent_of_their_mean_size": 40.5}, "r²SCAN with spin–orbit coupling against r²SCAN": {"on_each_member's_sign": {"agree": 4, "disagree": 0}, "on_each_pair's_order": {"agree": 6, "disagree": 0}, "mean_difference": -0.11, "mean_absolute_difference_as_percent_of_the_mean_size": 21.5, "mean_absolute_difference_in_changes_between_members_as_percent_of_their_mean_size": 25.5}}}, {"quantity": "the mean weak-field Hall coefficient at 295 K, for equal relaxation times, in 1e-10 m³/C", "methods_and_checks": ["Plane-wave PAW DFT, on perfect crystals at zero pressure, some of which may really be disordered, or stable only at another pressure or temperature. The main method is r²SCAN. Every method takes the main one's 0 K lattice. The transport is semiclassical, and the scattering isn't calculated: all states are assumed to have equal times. The mean is a third of the Hall tensor's trace, and is negative for electrons. Our Hall coefficients missed their lab check, which was fixed beforehand for equal paths. In 15 nonmagnetic compounds at room temperature, two of them silicides and none an aluminide, the main method's differed from the measured ones by a median 59%, with one sign wrong, and 5 of 14 elements' signs were wrong too. For equal times the compounds' differed by 57%, with no sign wrong. With the phonons' own scattering they differed by 39%, with no sign wrong, in the 14 that gave a value. Most of the measurements are of films or were read off figures, and three doubtful ones were left out. Other studies of three of our worst misses, which we looked for only afterwards, differ from those used by up to tenfold and lie nearer to ours, so these figures may overstate our errors up to twofold."], "members": [{"member": "Sc5Sn3 (P6_3/mcm)", "note": "In HSE06 the program warned of a possible lower state, with a gap or unpaired spins, though true metals can get that warning too. None was searched for. For a field along at least one axis, the Hall coefficient's sign depends on the scattering.", "r²SCAN": -4.04, "PBEsol": -8.31, "LAK": -4.93, "HSE06": -0.226, "r²SCAN with spin–orbit coupling": -5.21}, {"member": "Zr5Sn3 (P6_3/mcm)", "note": "In HSE06 the program warned of a possible lower state, with a gap or unpaired spins, though true metals can get that warning too. None was searched for. For a field along at least one axis, the Hall coefficient's sign depends on the scattering.", "r²SCAN": 5.92, "PBEsol": 5.6, "LAK": 6.07, "HSE06": 7.94, "r²SCAN with spin–orbit coupling": 6.16}, {"member": "Lu5Sn3 (P6_3/mcm)", "note": "In HSE06 the program warned of a possible lower state, with a gap or unpaired spins, though true metals can get that warning too. None was searched for. At 0 K, finer settings move r²SCAN's Hall tensor for equal paths by over 5% of its largest component. In LAK and r²SCAN with spin–orbit coupling the Hall tensor's terms change sharply with energy, which our row of energies may not resolve, so at 295 K it may be 10% off or more. ", "r²SCAN": -16.1, "PBEsol": -20.4, "LAK": -15.9, "HSE06": -15.6, "r²SCAN with spin–orbit coupling": -19.4}, {"member": "Hf5Sn3 (P6_3/mcm)", "note": "In HSE06 the program warned of a possible lower state, with a gap or unpaired spins, though true metals can get that warning too. None was searched for. In r²SCAN its bands' parts of the mean Hall coefficient for equal paths nearly cancel, so unequal scattering could change even its sign.", "r²SCAN": 3.75, "PBEsol": 3.08, "LAK": 3.53, "HSE06": 6.17, "r²SCAN with spin–orbit coupling": 4.83}], "agreement": {"margin": 0.05, "all methods": {"on_each_member's_sign": {"agree": 4, "disagree": 0}, "on_each_pair's_order": {"agree": 6, "disagree": 0}}, "PBEsol against r²SCAN": {"on_each_member's_sign": {"agree": 4, "disagree": 0}, "on_each_pair's_order": {"agree": 6, "disagree": 0}, "mean_difference": -2.39, "mean_absolute_difference_as_percent_of_the_mean_size": 32.1, "mean_absolute_difference_in_changes_between_members_as_percent_of_their_mean_size": 21.0}, "LAK against r²SCAN": {"on_each_member's_sign": {"agree": 4, "disagree": 0}, "on_each_pair's_order": {"agree": 6, "disagree": 0}, "mean_difference": -0.19, "mean_absolute_difference_as_percent_of_the_mean_size": 4.9, "mean_absolute_difference_in_changes_between_members_as_percent_of_their_mean_size": 4.9}, "HSE06 against r²SCAN": {"on_each_member's_sign": {"agree": 4, "disagree": 0}, "on_each_pair's_order": {"agree": 6, "disagree": 0}, "mean_difference": 2.19, "mean_absolute_difference_as_percent_of_the_mean_size": 29.4, "mean_absolute_difference_in_changes_between_members_as_percent_of_their_mean_size": 14.0}, "r²SCAN with spin–orbit coupling against r²SCAN": {"on_each_member's_sign": {"agree": 4, "disagree": 0}, "on_each_pair's_order": {"agree": 6, "disagree": 0}, "mean_difference": -0.787, "mean_absolute_difference_as_percent_of_the_mean_size": 19.4, "mean_absolute_difference_in_changes_between_members_as_percent_of_their_mean_size": 19.7}}}, {"quantity": "the transverse magnetoresistance at 295 K, in 10 T and for a path of 10 nm, in %", "methods_and_checks": ["Plane-wave PAW DFT, on perfect crystals at zero pressure, some of which may really be disordered, or stable only at another pressure or temperature. The main method is r²SCAN. Every method takes the main one's 0 K lattice. The transport is semiclassical, and the scattering isn't calculated: all states are assumed to have equal paths. It's a mean over three axes at right angles, and has no lab check."], "members": [{"member": "Sc5Sn3 (P6_3/mcm)", "note": "In HSE06 the program warned of a possible lower state, with a gap or unpaired spins, though true metals can get that warning too. None was searched for.", "r²SCAN": 2.2, "PBEsol": 2.5, "LAK": 2.5, "HSE06": 2.0, "r²SCAN with spin–orbit coupling": 2.0}, {"member": "Zr5Sn3 (P6_3/mcm)", "note": "In HSE06 the program warned of a possible lower state, with a gap or unpaired spins, though true metals can get that warning too. None was searched for.", "r²SCAN": 2.1, "PBEsol": 2.1, "LAK": 1.8, "HSE06": 1.7, "r²SCAN with spin–orbit coupling": 2.1}, {"member": "Lu5Sn3 (P6_3/mcm)", "note": "In HSE06 the program warned of a possible lower state, with a gap or unpaired spins, though true metals can get that warning too. None was searched for.", "r²SCAN": 3.1, "PBEsol": 3.3, "LAK": 3.8, "HSE06": 2.9, "r²SCAN with spin–orbit coupling": 3.0}, {"member": "Hf5Sn3 (P6_3/mcm)", "note": "In HSE06 the program warned of a possible lower state, with a gap or unpaired spins, though true metals can get that warning too. None was searched for.", "r²SCAN": 2.5, "PBEsol": 2.6, "LAK": 2.4, "HSE06": 2.1, "r²SCAN with spin–orbit coupling": 2.0}], "agreement": {"margin": 0.01, "all methods": {"on_each_member's_sign": {"agree": 4, "disagree": 0}, "on_each_pair's_order": {"agree": 3, "disagree": 3}}, "PBEsol against r²SCAN": {"on_each_member's_sign": {"agree": 4, "disagree": 0}, "on_each_pair's_order": {"agree": 6, "disagree": 0}, "mean_difference": 0.15, "mean_absolute_difference_as_percent_of_the_mean_size": 6.1, "mean_absolute_difference_in_changes_between_members_as_percent_of_their_mean_size": 30.3}, "LAK against r²SCAN": {"on_each_member's_sign": {"agree": 4, "disagree": 0}, "on_each_pair's_order": {"agree": 5, "disagree": 1}, "mean_difference": 0.15, "mean_absolute_difference_as_percent_of_the_mean_size": 14.1, "mean_absolute_difference_in_changes_between_members_as_percent_of_their_mean_size": 103.0}, "HSE06 against r²SCAN": {"on_each_member's_sign": {"agree": 4, "disagree": 0}, "on_each_pair's_order": {"agree": 6, "disagree": 0}, "mean_difference": -0.3, "mean_absolute_difference_as_percent_of_the_mean_size": 12.1, "mean_absolute_difference_in_changes_between_members_as_percent_of_their_mean_size": 24.2}, "r²SCAN with spin–orbit coupling against r²SCAN": {"on_each_member's_sign": {"agree": 4, "disagree": 0}, "on_each_pair's_order": {"agree": 3, "disagree": 2, "too_close_to_tell": 1}, "mean_difference": -0.2, "mean_absolute_difference_as_percent_of_the_mean_size": 8.1, "mean_absolute_difference_in_changes_between_members_as_percent_of_their_mean_size": 48.5}}}]}